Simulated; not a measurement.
{"formula": "Mg2Ge", "space_group": "Fm-3m", "property": "the electronic and static permittivities, Born charges and optical vibrations at Γ", "method": {"name": "the dielectric response, starting from the crystal as relaxed in revPBE+D3", "program": "our DFT code", "run_in": "revPBE+D3", "as_run": ["Our DFT code calculated the response to a field and the vibrations at Γ by perturbation theory in revPBE+D3, for the relaxed crystal. The k-mesh may be coarse for the vibrations. It wasn't refined further, since a small error in their forces would change the static permittivity by under 4%."], "by_quantity": ["birefringence: revPBE+D3, of the electrons alone, at long wavelengths; in size", "refractive index: revPBE+D3, of the electrons alone, at long wavelengths"], "in_general": "Perturbation theory gives the electronic permittivity and, except in most magnets, the Born charges. Where it can't take the ground state's functional, another stands in. Harmonic vibrations give the ions' part. Against measurements, r²SCAN's electronic permittivity was typically 5% off (HSE06's 2%), at worst 31% high or 66% low, and the top frequency 3%. Across 120 crystals, r²SCAN's static permittivity was typically 4% off below 20, and 21% above. Our DFT code gives the electrons' response and force constants. A repeat uses VASP. Our own scripts take slopes where runs give only forces or Berry phases, impose symmetry and sum rules, find the modes, and apply Gonze and Lee's formulas.", "caveats": ["In our tests r²SCAN's ε∞ was 7% above measurement in GaAs, but 29% in Cu₂O, whose band edge has d states."]}, "notes": ["Our DFT code calculated the response to a field and the vibrations at Γ by perturbation theory in revPBE+D3, for the relaxed crystal. The k-mesh may be coarse for the vibrations. It wasn't refined further, since a small error in their forces would change the static permittivity by under 4%."], "caution": "Some of these results are doubtful; see the notes after them.", "structure": {"cell": {"a": 6.283}, "sites": [["Mg", "8c", 0.25, 0.25, 0.25], ["Ge", "4a", 0, 0, 0]], "relaxed_in": "revPBE+D3", "starting_structure": "a measured one from the Crystallography Open Database"}, "values": {"electronic_permittivity": 15.04, "static_permittivity": 20.9, "refractive_index": 3.879, "birefringence": 0, "lowest_optical_vibration_at_Γ_in_cm⁻¹": 236, "highest_vibration_at_Γ_without_the_longitudinal_shift_in_cm⁻¹": 274, "highest_vibration_at_Γ_with_the_longitudinal_shift_in_cm⁻¹": 278}, "notes_on_the_results": {"notes": ["Electronic permittivity ε∞, with the ions held: 15.04. Well below the gap and above the vibrations, the mean gives a refractive index of 3.879. In revPBE+D3, whose gaps are usually too narrow, the least direct gap is only 1.39 eV, so the index and the figures that follow from it may be too large. In our tests r²SCAN's ε∞ was 7% above measurement in GaAs, but 29% in Cu₂O, whose band edge has d states.", "Born charges in e, as means over directions: Mg +1.73, Ge −3.46.", "Static permittivity, with the ions free and the cell held: 20.9. The ions' part comes from the vibration at 236 cm⁻¹, whose kinetic energy is 60% Mg and 40% Ge.", "Optical vibrations at Γ, without the longitudinal shift, in cm⁻¹: 236* (×3), 274 (×3). Those marked * are infrared-active. The lowest one's kinetic energy is 60% Mg and 40% Ge, and the highest one's 100% Mg. With the field that a long polar wave brings, the highest frequency in any direction is 278 cm⁻¹, and that vibration's kinetic energy is 60% Mg and 40% Ge."], "on_the_method": {"caveats": ["In revPBE+D3, whose gaps are usually too narrow, the least direct gap is only 1.39 eV, so the index and the figures that follow from it may be too large."]}}, "run_times": {"this_calculation": ["Our DFT code, revPBE+D3 DFPT Γ-point phonons, permittivity and Born charges with their ground state (3 atoms, 7×7×7 k-mesh, 10×10×10 non-uniform k-mesh for the field's response in a reduced basis): 29 s on 4 vCPUs (Intel Xeon)."]}}